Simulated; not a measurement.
{"series": "P adatoms on faces of Fe", "what_changes": "the face", "about": "These values are gathered from the members' own records, and the series may have further members that aren't given here. A pair of members is compared in the methods that have both. The methods disagree on it if two put it in opposite orders, each by more than any stated margin, and it's otherwise too close to tell if one is within that margin. Signs are counted likewise. A percentage is null where the mean size is within the margin. Agreement between methods doesn't show that they're right.", "quantities": [{"quantity": "barrier for hopping, in the easiest direction, in eV", "methods_and_checks": ["Plane-wave PAW in the DFT code. Sites and paths were searched on a learned potential that was corrected to each member's first method, and were converged in every semilocal one, while any hybrid's values are single points. A barrier for hopping is the highest saddle on the lowest route that was found from the adatom's lowest site to a copy of it, less that site's energy. On flat faces, mostly of metals, r²SCAN+rVV10's barriers have a median error of 26% against 87 measurements, which misses our mark of 20%."], "members": [{"member": "Fe(100)", "RPBE": 1.161, "r²SCAN+rVV10": 1.602}, {"member": "Fe(110)", "RPBE": 0.481, "r²SCAN+rVV10": 0.504}], "agreement": {"margin": 0.02, "r²SCAN+rVV10 against RPBE": {"on_each_member's_sign": {"agree": 2, "disagree": 0}, "on_each_pair's_order": {"agree": 1, "disagree": 0}, "mean_difference": 0.232, "mean_absolute_difference_as_percent_of_the_mean_size": 28.3, "mean_absolute_difference_in_changes_between_members_as_percent_of_their_mean_size": 61.5}}}, {"quantity": "adsorption energy, in eV", "methods_and_checks": ["Plane-wave PAW in the DFT code. Sites and paths were searched on a learned potential that was corrected to each member's first method, and were converged in every semilocal one, while any hybrid's values are single points. An adsorption energy is from the clean slab and the free atom, and is negative where the atom binds. Against 26 measured adsorption energies of metal atoms, nearly all on metals, r²SCAN+rVV10's median error is 26% (0.53 eV; always guessing the measured median gives 15%), and it binds too strongly in 21. That misses our mark of 10%."], "members": [{"member": "Fe(100)", "RPBE": -5.314, "r²SCAN+rVV10": -5.927}, {"member": "Fe(110)", "RPBE": -5.005, "r²SCAN+rVV10": -5.53}], "agreement": {"margin": 0.02, "r²SCAN+rVV10 against RPBE": {"on_each_member's_sign": {"agree": 2, "disagree": 0}, "on_each_pair's_order": {"agree": 1, "disagree": 0}, "mean_difference": -0.569, "mean_absolute_difference_as_percent_of_the_mean_size": 11.0, "mean_absolute_difference_in_changes_between_members_as_percent_of_their_mean_size": 28.5}}}]}